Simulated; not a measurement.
{"formula": "CaSe", "space_group": "Fm-3m", "property": "relaxed structure and ground state", "method": {"name": "r²SCAN-L", "program": "VASP 6.6.1", "in_general": "The crystal is relaxed with density functional theory in VASP, a plane-wave PAW code, using r²SCAN-L, a meta-GGA functional that takes the density's Laplacian in place of the orbitals' kinetic energy, with spin. DFT starts from a learned potential's guess (PET-MAD or PET-OMat) where that lies near the starting structure, and from the starting structure too where the guess goes far. A few collinear magnetic orders are tried wherever a moment survives, and the relaxation keeps the starting symmetry unless such an order lowers it. All this is at 0 K, for perfectly ordered crystals, without zero-point energy, spin–orbit coupling, a Hubbard U or long-range dispersion forces. VASP gives the energies, forces and stresses, and our own optimiser moves the atoms and the cell, with the stress corrected for the finite cutoff. With moments it converges badly in VASP at these settings. In our tests on 16 small magnets a tenth of its runs failed, and only four crystals had a result after four or more hours on 16 CPUs. Four elements that it doesn't take here converged in it to energies that seem too low by over 0.1 eV per atom, and a compound could do the same.", "caveats": ["In our tests this functional took one or more elements, which it isn't run on, to energies that seem too low by over 0.1 eV per atom. A compound could do the same."]}, "values": {"volume_Å3_per_atom": 25.81, "density_g_per_cm3": 3.83, "formation_energy_eV_per_atom": -2.228, "band_gap_eV": 2.39, "least_direct_gap_eV": 3.29, "magnetic_order": "none"}, "structure": {"cell": {"a": 5.91}, "sites": [["Ca", "4a", 0, 0, 0], ["Se", "4b", 0.5, 0.5, 0.5]], "relaxed_in": "r²SCAN-L", "starting_structure": "a measured one from the Crystallography Open Database", "before_relaxation": {"space_group": "Fm-3m", "cell": {"a": 5.91}, "sites": [["Ca", "4a", 0, 0, 0], ["Se", "4b", 0.5, 0.5, 0.5]]}}, "measured": ["Measured at an unlisted temperature: a = 5.910 Å (Wyckoff, Crystal Structures, volume 1, 1963; COD 9008607). That cell is probably in the old kX units, and so may be 0.2% too short. The relaxed volume is the same."], "notes_on_the_results": {"notes": ["Relaxed CaSe: space group Fm-3m, 2 atoms in the primitive cell, 25.81 Å³ per atom, 3.83 g/cm³", "Neighbours: Ca has 6 Se at 2.96 Å [CaSe₆ octahedron]. Se has 6 Ca at 2.96 Å.", "Formation energy: −2.228 eV per atom, from fcc Ca (space group Fm-3m) and trigonal Se (space group P3_121).", "Magnetism: no moments survive from a start with parallel spins.", "Band gap (r²SCAN-L): 2.39 eV, indirect, from Γ to X. The least direct gap is 3.29 eV, at X."]}, "run_times": {"this_calculation": ["The learned potential PET-MAD, first guess at the structure, which DFT may not use (2 atoms): 12 s on 4 vCPUs (Intel Xeon).", "VASP, r²SCAN-L single point, 2 runs (2 atoms): 35 s (5×5×5 k-mesh, spin-polarised, light settings) and 35 s (7×7×7 k-mesh) on 4 vCPUs (AMD EPYC).", "The learned potential PET-OMat, finite-difference Hessian to precondition DFT's relaxation (2 atoms): 8 s on 4 vCPUs (AMD EPYC).", "VASP, r²SCAN-L relaxation (2 atoms, 5×5×5 k-mesh, 3 steps): 59 s on 4 vCPUs (AMD EPYC).", "VASP, r²SCAN-L single point with band energies (2 atoms, 6×6×6 k-mesh, bands at 52 k-points): 66 s on 4 vCPUs (AMD EPYC).", "Together these used 14 vCPU-minutes."]}}